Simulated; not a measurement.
{"formula": "TaCrB3", "space_group": "Cmcm", "property": "magnetic moments under pressure", "method": {"name": "r²SCAN, from cells of slightly less and more volume with the shape and atoms relaxed, at 0 K", "program": "dft", "known_error": "In our tests of r²SCAN on three strongly magnetic metals, the net moment's fall with pressure was within 12% of the measured one in two of them, but three times too small in YFe₂, and in 29 crystals whose d ln m/d ln V was 1 or more, another meta-GGA found no magnetic order in half, and typically differed by a factor of two in the rest."}, "notes": ["The values leave out spin–orbit coupling.", "The remaining notes are on the crystal's structure and ground state.", "r²SCAN puts the magnetic metals Cr, Fe and Co too low in energy beside many of their compounds, so one that has been made can seem unstable, most of all where that element is among its competing phases.", "A non-collinear magnetic order, of which none was calculated, may be lower.", "r²SCAN can give a metal moments that are too large, or that the real one lacks, and can choose the wrong order."], "values": {"log_moment_slope_with_log_volume": 4.02, "hydrostatic_bulk_modulus_GPa": 260}, "structure": {"cell": {"a": 3.237, "b": 18.404, "c": 3.025}, "sites": [["Ta", "4c", 0, 0.0736, 0.25], ["Cr", "4c", 0, 0.795, 0.25], ["B", "4c", 0, 0.3755, 0.25], ["B", "4c", 0, 0.4755, 0.25], ["B", "4c", 0, 0.6758, 0.25]], "relaxed_in": "r²SCAN", "starting_structure": "a calculated one from the Alexandria database"}, "ground_state": {"method": "r²SCAN", "program": "dft", "energy_above_hull_meV_per_atom": 13, "magnetic_order": "antiferromagnetic"}, "notes_on_the_results": {"notes": ["With 2% less and more volume (steps of 0.02 in ln V), and the shape and atoms relaxed, in the same magnetic order, the pressure changes by +5.43 and −4.95 GPa, which is a bulk modulus of 260 GPa. Each 1% of volume changes a by 0.35%, b by 0.35% and c by 0.31%.", "The integral of the spin density's size, which is 0.41 μB per atom, changes by −8.20% when squeezed and by +7.87% when stretched, so d ln m/d ln V is 4.02."]}, "run_times": {"this_property": ["r²SCAN relaxation in a fixed cell, 7 runs (20 atoms, 480 k-points, spin-polarised): from 31 s (3 steps) to 50 s (5 steps) on 16 vCPUs (AMD EPYC), summing to 4.7 min."]}}